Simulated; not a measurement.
{"formula": "CoSn2", "space_group": "I4/mcm", "property": "vacancy", "of": {"defect": "Sn vacancy", "charge": 0}, "method": {"name": "r²SCAN supercell, relaxed in a fixed cell", "program": "dft", "known_error": "In 25 pure metals the vacancy's energy was 0.3 eV from the measured one on average and up to 1.1 eV off; no alloy or metallic compound was checked, and of magnetic compounds only two oxides, whose O vacancies were 0.3 and 0.9 eV too high."}, "notes": ["It is in an antiferromagnetic supercell of 48 atoms that repeats every 10.5 Å.", "The values leave out spin–orbit coupling.", "The remaining notes are on the crystal's structure and ground state.", "A real form can lie above another if it is made at high pressure or temperature. DFT can also misrank two forms, as r²SCAN puts rutile above anatase, and hcp Co above bcc.", "r²SCAN puts the magnetic metals Cr, Fe and Co too low in energy beside many of their compounds, so one that has been made can seem unstable, most of all where that element is among its competing phases. r²SCAN puts grey tin, the reference for Sn, about 0.1 eV per atom too far below white tin, the metal (against the real difference in Mehl et al., arXiv:2010.07168). So a metal's formation energy can be about 0.1 eV too high for each Sn atom, as our fit to measured intermetallics also finds, with a wide scatter. That changes its energy above the hull only where elemental Sn is a competing phase.", "r²SCAN can give a metal moments that are too large, or that the real one lacks, and can choose the wrong order."], "caution": "Some of these results are doubtful; see the notes after them.", "values": {"formation_energy_with_its_atom_put_in_its_element_eV": 1.04, "the_same_with_no_atom_moved_eV": 1.55, "element_as": "grey Sn (space group Fd-3m)", "change_of_net_moment_muB": 0.0}, "structure": {"cell": {"a": 6.32, "c": 5.452}, "sites": [["Co", "4a", 0, 0, 0.25], ["Sn", "8h", 0.1671, 0.6671, 0]], "relaxed_in": "r²SCAN", "starting_structure": "a measured one from the Crystallography Open Database"}, "ground_state": {"method": "r²SCAN", "program": "dft", "energy_above_hull_meV_per_atom": 112, "magnetic_order": "antiferromagnetic"}, "notes_on_the_results": {"notes": ["Relaxing moves the nearest atoms: 4 Co by 0.15 Å outwards on average; 3 Sn by between 0.25 Å inwards and 0.16 Å outwards.", "A learned potential (PET-OMat) gave DFT its first guess, and found no other low minimum by pushing the atoms around this vacancy.", "The crystal lies above a mixture that has elemental Sn, so Sn's chemical potential in it may be above the element's, which would raise the energy by as much.", "The remaining notes are on the crystal's structure and ground state.", "Another structure of this formula, one built by analogy with a form of IrSn₂, in space group Fm-3m, lies 55 meV per atom below the crystal."]}, "run_times": {"this_property": ["The learned potential PET-OMat, relaxations of a supercell with a vacancy (47 atoms, 1 defect position): 17 s on 16 vCPUs (Intel Xeon).", "r²SCAN relaxation in a fixed cell, 2 runs (3×3×3 k-mesh, spin-polarised): 1.8 min (47 atoms, 5 steps) and 2.0 min (48 atoms, 4 steps) on 16 vCPUs (AMD EPYC).", "r²SCAN single point, 3 runs (spin-polarised): from 14 s (12 atoms, 768 k-points) to 7.2 min (47 atoms, 192 k-points) on 16 vCPUs (AMD EPYC), summing to 9.4 min.", "r²SCAN single point (12 atoms, 108 k-points, spin-polarised): 14 s on 4 vCPUs (AMD EPYC).", "Together these used 3.6 vCPU-hours.", "Its runs, timed or not, include those on the perfect crystal, but not any shared ones behind its element's energy."]}}